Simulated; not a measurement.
{"formula": "ZnSnN2", "space_group": "I-42d", "property": "point defect", "of": {"defect": "Al on Sn's site"}, "method": {"name": "r²SCAN supercell at one k-point, searched from several starting structures in PBEsol, relaxed in VASP, given its energies by single points in our DFT code, corrected for its size, and set against HSE06's band edges", "program": "VASP 6.6.1 for the supercells' structures, with our DFT code for their energies, our DFT code for the band edges and the permittivity, and pydefect 0.10.1 for the correction", "known_error": "Twenty-four acceptors' levels were 0.26 eV from measured ones on average, and mostly too deep; formation energies were 0.5 eV off for Schottky and Frenkel pairs, nearly all in halides, and a like calculation of neutral oxygen vacancies was 0.8 eV off. All those tests but the oxygen vacancies' had VASP's energies for the supercells, and not our DFT code's. The cells weren't relaxed again in our DFT code, which would usually change the energies only slightly."}, "notes": ["Only the nearest neighbours are listed, so longer bonds may be left out."], "caution": "Some of these results are doubtful; see the notes after them.", "structure": {"cell": {"a": 4.745, "c": 9.575}, "sites": [["Zn", "4a", 0, 0, 0], ["Sn", "4b", 0, 0, 0.5], ["N", "8d", 0.2468, 0.25, 0.125]], "relaxed_in": "r²SCAN", "starting_structure": "a calculated one from the Open Quantum Materials Database"}, "values": {"host_band_gap_eV": 1.17, "stable_charges": null, "transition_levels": [{"charges": "0/-1", "above_valence_band_eV": null, "below_conduction_band_eV": null}], "formation_energy_with_fermi_level_at_valence_band_top_eV": {"0": 2.08, "-1": 2.13}, "formation_energy_with_fermi_level_in_mid_gap_eV": 1.54, "growth_for_these_energies": {"chemical_potentials_from_elements_at_0_K_eV": {"Al": -3.1, "Sn": 0.0}, "in_equilibrium_with": ["elemental Sn", "elemental Zn", "solid AlN from the Materials Project"]}}, "ground_state": {"method": "r²SCAN", "program": "our DFT code", "energy_above_hull_meV_per_atom": 8, "magnetic_order": "none"}, "notes_on_the_results": {"notes": ["Charges from +1 to −1 were calculated, in a supercell of 64 atoms whose images lie 9.5 Å apart. There, at one mean-value k-point, away from Γ, VASP relaxed ten defect structures with PBEsol, and then, with r²SCAN, the best at each charge that the defect held. A relaxation stops, often at its first step in the second functional, once it is predicted to gain under 4 meV more in the first or 8 meV in the second, and that gain is counted. One that runs out of steps may have up to 50 meV left. The size correction (after Kumagai and Oba) uses a static permittivity of 12.5 to 12.8 by axis, from our DFT code's perturbation theory with r²SCAN. That functional gives this crystal a direct gap of only 0.39 eV, so the permittivity is a rough one, from a coarse k-mesh that avoids the points of high symmetry.", "Aligned by the mean electrostatic potential, HSE06's valence-band top lies 0.58 eV below r²SCAN's, and its conduction-band bottom 0.19 eV above r²SCAN's, whose gap is 0.41 eV with the supercell's settings. These values leave out spin–orbit coupling, which hardly changes the ground state's gap. Unless it is said below, a deep level stays put while those edges move, so its depth changes by that edge's shift.", "The formation energies and levels are from single points in our DFT code with r²SCAN, at the same k-point, on the structures that VASP relaxed: the perfect cell's and the defect's at charges of +1 and −1. The elements' energies are our DFT code's too, as the chemical potentials are. The structures, the spins, the orbitals that decide which states count and the band masses are VASP's. So are r²SCAN's own gap and band edges above.", "At a charge of −1, it has 4 N at 1.91 Å, where Sn had 4 N at 2.07 Å.", "By these energies the crystal can't form from N₂ at 1000 K and 1 bar (−1.03 eV for N), so the growth that needs the least of that gas is taken, whether or not it is the best.", "With two or more holes, this defect may have a lower structure than the search found, since the atoms around it can then bond or move in more ways than were tried. So the values that this is likeliest to change aren't given, and the others are for the structures that were found.", "The remaining notes are on the crystal's structure and ground state.", "The crystal lies 8 meV per atom above another structure of this formula, one from the Materials Project in space group Pna2_1.", "In r²SCAN, a gap as narrow as this crystal's is often half the real one, or less."]}, "run_times": {"this_property": ["Our DFT code, r²SCAN single point, 4 runs: from 5 s (8 atoms, 75 k-points) to 2.3 min (64 atoms, 1 k-point) on 4 vCPUs, summing to 4.5 min.", "Our DFT code, HSE06 single point (8 atoms, 147 k-points): 7.5 min on 16 vCPUs (AMD EPYC).", "Our DFT code, r²SCAN single point with band energies (8 atoms, 6×6×6 k-mesh, bands at 4 k-points): 9 s on 4 vCPUs (AMD EPYC).", "Our DFT code, r²SCAN DFPT permittivity and Born charges with their ground state (8 atoms, 75 k-points): 3.1 min on 4 vCPUs (AMD EPYC).", "Our DFT code, r²SCAN DFPT Γ-point phonons with their ground state (8 atoms, 75 k-points): 10 min on 4 vCPUs (AMD EPYC).", "pydefect, finite-size charge corrections, 9 runs: 2 to 3 s each on 4 vCPUs, summing to 19 s.", "Its runs, timed or not, include those on the perfect crystal, and any on an element, but not those behind its hull of competing phases."]}}